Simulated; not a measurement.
{"series": "Core levels after a step on hydroxylated anatase TiO₂(001), with 4.7 terminal OH per nm²: Ti(NMe₂)₄ loses one NMe₂ after another, the first as it arrives from the gas", "what_changes": "the number of ligands already lost", "about": "These values are gathered from the members' own records, and the series may have further members that aren't given here. A pair of members is compared in the methods that have both. The methods disagree on it if two put it in opposite orders, each by more than any stated margin, and it's otherwise too close to tell if one is within that margin. Signs are counted likewise. A percentage is null where the mean size is within the margin. Agreement between methods doesn't show that they're right.", "quantities": [{"quantity": "Ti 2p3/2 binding energy from the clean face's vacuum level, in eV", "methods_and_checks": ["Plane-wave PAW DFT in VASP 6.6.1, as the difference of total energies with and without a core hole, corrected on a surface for the hole's periodic images. Each functional takes the same structure, which r²SCAN+rVV10 in our DFT code relaxed, mostly from a learned potential's proposal. Each element's binding energies are tied to one measured line, so the functionals' agreement on their size shows little, and it's their changes between members that test them. The runs have a frozen core, and on our test molecules r²SCAN's 2p shifts of Al, Si, P and S were on average 6 to 7% larger than all-electron PySCF's, by up to 0.6 eV, and some metals' were off by as large a share or more. A small shift whose initial- and final-state parts nearly cancel can be off by a larger one. A member with unlike atoms of an element gives the sort that its note names. Unless the quantity names an element, that atom can be of another element from one member to the next, as the one that binds comes first. Outside metals each face has its own zero, its vacuum level, so a change of binding energy between faces includes that of their potentials, and spectra wouldn't show it as it stands. Members can differ in their site and coverage, and their own records have the known errors."], "members": [{"member": "0", "note": "2p3/2 of Ti in C6H18N3Ti, bonded to 3 N, and to O of the surface; its sort is unchecked against measurements", "r²SCAN": 461.01, "HSE06": 460.99, "PBEsol": 460.72}, {"member": "1", "note": "2p3/2 of Ti in C4H12N2Ti, bonded to 2 N, and to 3 O of the surface; its sort is unchecked against measurements", "r²SCAN": 462.34, "HSE06": 462.43, "PBEsol": 461.99}], "agreement": {"margin": 0.1, "all methods": {"on_each_member's_sign": {"agree": 2, "disagree": 0}, "on_each_pair's_order": {"agree": 1, "disagree": 0}}, "HSE06 against r²SCAN": {"on_each_member's_sign": {"agree": 2, "disagree": 0}, "on_each_pair's_order": {"agree": 1, "disagree": 0}, "mean_difference": 0.035, "mean_absolute_difference_as_percent_of_the_mean_size": 0.0, "mean_absolute_difference_in_changes_between_members_as_percent_of_their_mean_size": 8.3}, "PBEsol against r²SCAN": {"on_each_member's_sign": {"agree": 2, "disagree": 0}, "on_each_pair's_order": {"agree": 1, "disagree": 0}, "mean_difference": -0.32, "mean_absolute_difference_as_percent_of_the_mean_size": 0.1, "mean_absolute_difference_in_changes_between_members_as_percent_of_their_mean_size": 4.5}}}, {"quantity": "N 1s binding energy from the clean face's vacuum level, in eV", "methods_and_checks": ["Plane-wave PAW DFT in VASP 6.6.1, as the difference of total energies with and without a core hole, corrected on a surface for the hole's periodic images. Each functional takes the same structure, which r²SCAN+rVV10 in our DFT code relaxed, mostly from a learned potential's proposal. Each element's binding energies are tied to one measured line, so the functionals' agreement on their size shows little, and it's their changes between members that test them. The runs have a frozen core, and on our test molecules r²SCAN's 2p shifts of Al, Si, P and S were on average 6 to 7% larger than all-electron PySCF's, by up to 0.6 eV, and some metals' were off by as large a share or more. A small shift whose initial- and final-state parts nearly cancel can be off by a larger one. A member with unlike atoms of an element gives the sort that its note names. Unless the quantity names an element, that atom can be of another element from one member to the next, as the one that binds comes first. Outside metals each face has its own zero, its vacuum level, so a change of binding energy between faces includes that of their potentials, and spectra wouldn't show it as it stands. Members can differ in their site and coverage, and their own records have the known errors."], "members": [{"member": "0", "note": "1s of N in C6H18N3Ti, bonded to 2 C and Ti; its sort is unchecked against measurements", "r²SCAN": 403.08, "HSE06": 403.12, "PBEsol": 403.23}, {"member": "1", "note": "1s of N in C4H12N2Ti, bonded to 2 C and Ti, and to Ti of the surface; its sort is unchecked against measurements", "r²SCAN": 403.66, "HSE06": 403.8, "PBEsol": 403.76}], "agreement": {"margin": 0.1, "all methods": {"on_each_member's_sign": {"agree": 2, "disagree": 0}, "on_each_pair's_order": {"agree": 1, "disagree": 0}}, "HSE06 against r²SCAN": {"on_each_member's_sign": {"agree": 2, "disagree": 0}, "on_each_pair's_order": {"agree": 1, "disagree": 0}, "mean_difference": 0.09, "mean_absolute_difference_as_percent_of_the_mean_size": 0.0, "mean_absolute_difference_in_changes_between_members_as_percent_of_their_mean_size": 17.2}, "PBEsol against r²SCAN": {"on_each_member's_sign": {"agree": 2, "disagree": 0}, "on_each_pair's_order": {"agree": 1, "disagree": 0}, "mean_difference": 0.125, "mean_absolute_difference_as_percent_of_the_mean_size": 0.0, "mean_absolute_difference_in_changes_between_members_as_percent_of_their_mean_size": 8.6}}}, {"quantity": "C 1s binding energy from the clean face's vacuum level, in eV", "methods_and_checks": ["Plane-wave PAW DFT in VASP 6.6.1, as the difference of total energies with and without a core hole, corrected on a surface for the hole's periodic images. Each functional takes the same structure, which r²SCAN+rVV10 in our DFT code relaxed, mostly from a learned potential's proposal. Each element's binding energies are tied to one measured line, so the functionals' agreement on their size shows little, and it's their changes between members that test them. The runs have a frozen core, and on our test molecules r²SCAN's 2p shifts of Al, Si, P and S were on average 6 to 7% larger than all-electron PySCF's, by up to 0.6 eV, and some metals' were off by as large a share or more. A small shift whose initial- and final-state parts nearly cancel can be off by a larger one. A member with unlike atoms of an element gives the sort that its note names. Unless the quantity names an element, that atom can be of another element from one member to the next, as the one that binds comes first. Outside metals each face has its own zero, its vacuum level, so a change of binding energy between faces includes that of their potentials, and spectra wouldn't show it as it stands. Members can differ in their site and coverage, and their own records have the known errors."], "members": [{"member": "0", "note": "1s of C in C6H18N3Ti, bonded to 3 H and N; its sort is unchecked against measurements", "r²SCAN": 290.63, "HSE06": 290.66, "PBEsol": 290.6}, {"member": "1", "note": "1s of C in C4H12N2Ti, bonded to 3 H and N; its sort is unchecked against measurements", "r²SCAN": 290.96, "HSE06": 291.03, "PBEsol": 290.92}], "agreement": {"margin": 0.1, "all methods": {"on_each_member's_sign": {"agree": 2, "disagree": 0}, "on_each_pair's_order": {"agree": 1, "disagree": 0}}, "HSE06 against r²SCAN": {"on_each_member's_sign": {"agree": 2, "disagree": 0}, "on_each_pair's_order": {"agree": 1, "disagree": 0}, "mean_difference": 0.05, "mean_absolute_difference_as_percent_of_the_mean_size": 0.0, "mean_absolute_difference_in_changes_between_members_as_percent_of_their_mean_size": 12.1}, "PBEsol against r²SCAN": {"on_each_member's_sign": {"agree": 2, "disagree": 0}, "on_each_pair's_order": {"agree": 1, "disagree": 0}, "mean_difference": -0.035, "mean_absolute_difference_as_percent_of_the_mean_size": 0.0, "mean_absolute_difference_in_changes_between_members_as_percent_of_their_mean_size": 3.0}}}, {"quantity": "shift from the substrate's own line, of a surface atom that the species has changed, in eV", "methods_and_checks": ["Plane-wave PAW DFT in VASP 6.6.1, as the difference of total energies with and without a core hole, corrected on a surface for the hole's periodic images. Each functional takes the same structure, which r²SCAN+rVV10 in our DFT code relaxed, mostly from a learned potential's proposal. Each element's binding energies are tied to one measured line, so the functionals' agreement on their size shows little, and it's their changes between members that test them. The runs have a frozen core, and on our test molecules r²SCAN's 2p shifts of Al, Si, P and S were on average 6 to 7% larger than all-electron PySCF's, by up to 0.6 eV, and some metals' were off by as large a share or more. A small shift whose initial- and final-state parts nearly cancel can be off by a larger one. A member with unlike atoms of an element gives the sort that its note names. Unless the quantity names an element, that atom can be of another element from one member to the next, as the one that binds comes first. Outside metals each face has its own zero, its vacuum level, so a change of binding energy between faces includes that of their potentials, and spectra wouldn't show it as it stands. Members can differ in their site and coverage, and their own records have the known errors."], "members": [{"member": "0", "note": "1s of surface O bonded to Ti, and to Ti of the species; its sort is unchecked against measurements", "r²SCAN": -0.05, "HSE06": -0.11, "PBEsol": -0.01}, {"member": "1", "note": "1s of surface O bonded to Ti, and to Ti of the species; its sort is unchecked against measurements", "r²SCAN": 0.21, "HSE06": 0.15, "PBEsol": 0.23}], "agreement": {"margin": 0.1, "all methods": {"on_each_member's_sign": {"agree": 1, "disagree": 0, "too_close_to_tell": 1}, "on_each_pair's_order": {"agree": 1, "disagree": 0}}, "HSE06 against r²SCAN": {"on_each_member's_sign": {"agree": 1, "disagree": 0, "too_close_to_tell": 1}, "on_each_pair's_order": {"agree": 1, "disagree": 0}, "mean_difference": -0.06, "mean_absolute_difference_as_percent_of_the_mean_size": 46.2, "mean_absolute_difference_in_changes_between_members_as_percent_of_their_mean_size": 0.0}, "PBEsol against r²SCAN": {"on_each_member's_sign": {"agree": 1, "disagree": 0, "too_close_to_tell": 1}, "on_each_pair's_order": {"agree": 1, "disagree": 0}, "mean_difference": 0.03, "mean_absolute_difference_as_percent_of_the_mean_size": 23.1, "mean_absolute_difference_in_changes_between_members_as_percent_of_their_mean_size": 7.7}}}]}